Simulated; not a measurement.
{"formula": "LaNiIn4", "space_group": "Cmcm", "property": "surface energy and work function", "of": {"face": "(1 0 0)", "termination": "LaNiIn4, with LaNiIn4 at 2.25 Å beneath it as cut"}, "method": {"name": "r²SCAN on a slab", "program": "dft", "known_error": "In our r²SCAN tests, work functions were 0.2 eV too low on average and up to 0.7 (37 faces of 16 crystals), and five elements' mean surface energies within 21% of measurement; compounds' are untested."}, "notes": ["The slab has no spin, so any moment that Ni would take up at the face is left out.", "The surface stress is rough: in our test on one face of a metal, it went from 0.8 to 1.9 N/m with the mesh and the thickness.", "The cut breaks 16.3 In–In (3.12 to 3.29 Å), 13.0 La–In (3.36 to 3.50 Å), 6.5 Ni–In (2.75 Å) and 3.3 La–Ni (3.48 Å) bonds per nm², for the two new faces together.", "The slab is bare and stoichiometric. A learned potential (PET-OMat) chose its cut and starting positions, from which r²SCAN relaxed it. A reconstruction may have been missed, and no other thickness was tried."], "values": {"surface_energy_J_per_m2": 0.89, "work_function_eV": 3.95, "tensile_surface_stress_averaged_over_directions_N_per_m": 1.7, "outer_atoms_move_out_from_slab_middle_A": {"La": -0.05, "Ni": -0.24, "In": {"least": -0.03, "greatest": 0.15}}}, "structure": {"cell": {"a": 4.497, "b": 16.949, "c": 7.24}, "sites": [["La", "4c", 0, 0.3831, 0.25], ["Ni", "4c", 0, 0.7263, 0.25], ["In", "4a", 0, 0, 0], ["In", "4c", 0, 0.5768, 0.25], ["In", "8f", 0, 0.1899, 0.0495]], "relaxed_in": "r²SCAN", "starting_structure": "a measured one from the Crystallography Open Database", "slab": {"atoms": 60, "thickness_A": 11.2, "surface_cell": {"a": 7.24, "b": 16.95, "gamma": 90.0}}}, "ground_state": {"method": "r²SCAN", "program": "dft", "energy_above_hull_meV_per_atom": 0, "magnetic_order": "none"}, "run_times": {"this_property": ["The learned potential PET-OMat, first guess at the structure, which DFT may not use (12 atoms): 12 s on 4 vCPUs (AMD EPYC).", "The learned potential PET-OMat, screening and relaxations of candidate slabs, 3 runs (at most 112 atoms): from 25 s (1 face) to 4.2 min (14 faces) on 16 vCPUs, summing to 5.4 min.", "r²SCAN relaxation in a fixed cell, 4 runs (cell with vacuum, 5 steps): from 38 s (24 atoms, 45 k-points) to 1.9 min (48 atoms, 20 k-points) on 16 vCPUs (AMD EPYC), summing to 4.2 min.", "r²SCAN single point, 8 runs: from 32 s (12 atoms, 832 k-points) to 2.1 min (48 atoms, 35 k-points, cell with vacuum) on 16 vCPUs (AMD EPYC), summing to 9.5 min.", "Together these used 5.1 vCPU-hours.", "These runs were for 4 cuts of its faces together."]}}